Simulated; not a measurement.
{"formula": "CaNiGe2O6", "space_group": "C2/c", "property": "Bader charges", "method": {"name": "r²SCAN+U (U = 2.4 eV on Ni), with Bader's analysis of the density", "program": "our DFT code", "known_error": "In our tests on over 100 crystals, our DFT code's and VASP's mean charges of an element differed by 0.01 e in the median, and by about 0.3 e at most, in perchlorates, where our DFT code's match a calculation with all the electrons."}, "notes": ["Sites are numbered by element in the order of the structure's list, and are given only where an element's atoms differ by 0.05 e or more.", "A Bader charge is not an oxidation state: in a salt it's usually smaller, and in an alloy it also counts how the atoms share the space.", "Our own script averages the atoms' charges, and gives any maximum of the density on a bond between two like atoms of a non-metal or metalloid to those atoms.", "The remaining notes are on the crystal's structure and ground state.", "In our tests on oxides of divalent Mn or Ni, the gap in r²SCAN with a U was mostly too narrow, by up to 1.8 eV.", "r²SCAN+U can choose the wrong magnetic order, or give one to a crystal that really has none."], "structure": {"cell": {"a": 10.123, "b": 8.917, "c": 5.414, "beta": 105.36}, "sites": [["Ca", "4e", 0, 0.1973, 0.25], ["Ni", "4e", 0, 0.5877, 0.25], ["Ge", "8f", 0.2152, 0.0987, 0.7763], ["O", "8f", 0.108, 0.4098, 0.1328], ["O", "8f", 0.1371, 0.2645, 0.6587], ["O", "8f", 0.1402, 0.0299, 0.0183]], "relaxed_in": "r²SCAN+U (U = 2.4 eV on Ni)", "starting_structure": "a calculated one from the Materials Project"}, "values": {"mean_charges_e": {"Ca": 1.64, "Ni": 1.39, "Ge": 2.45, "O": -1.32}, "charges_of_unlike_sites_e": {"O1": -1.29, "O2": -1.32, "O3": -1.35}, "mean_basin_volumes_Å3": {"Ca": 11.7, "Ni": 8.9, "Ge": 7.8, "O": 13.6}}, "ground_state": {"method": "r²SCAN+U", "program": "our DFT code", "energy_above_hull_meV_per_atom": 6, "magnetic_order": "antiferromagnetic"}, "run_times": {"this_property": ["Our DFT code, r²SCAN+U single point with Bader charges (40 atoms, 90 k-points, spin-polarised): 95 s on 16 vCPUs (AMD EPYC)."]}}